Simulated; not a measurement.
{"formula": "Hf2TaAlB8", "space_group": "P6/mmm", "property": "electric field gradients and quadrupole couplings", "method": {"name": "r²SCAN", "program": "dft", "known_error": "In our tests on 74 crystals, 83 quadrupole couplings of various elements lay typically 10% from the measured ones, and within 25% four times in five, though small ones can be far off."}, "notes": ["The gradients are for atoms at rest. Vzz is the tensor's principal value of largest size. A coupling is the size of eQVzz/h, for the isotope's tabulated quadrupole moment Q (Stone, IAEA, INDC(NDS)-0833, 2021). A site's number counts its element's sites in the structure's order.", "Spin–orbit coupling is left out, which can move the gradients at and beside Hf and Ta. In our tests it moved some heavy elements' by next to nothing, and Bi's in Bi₂Se₃ by over half."], "caution": "Some of these results are doubtful; see the notes after them.", "values": {"sites": {"Hf": {"Vzz_1e21_V_per_m2": 11.8, "asymmetry": 0.0, "isotope": "177Hf", "quadrupole_coupling_size_MHz": 963, "highest_NQR_line_MHz": 206}, "Ta": {"Vzz_1e21_V_per_m2": 4.62, "asymmetry": 0.0, "isotope": "181Ta", "quadrupole_coupling_size_MHz": 354, "highest_NQR_line_MHz": 75.9}, "Al": {"Vzz_1e21_V_per_m2": 0.79, "asymmetry": 0.0, "Vzz_axis": "along c", "isotope": "27Al", "quadrupole_coupling_size_MHz": 2.81, "highest_NQR_line_MHz": 0.843}, "B1": {"Vzz_1e21_V_per_m2": 0.04, "asymmetry": 0.0, "isotope": "11B", "quadrupole_coupling_size_MHz": 0.042, "highest_NQR_line_MHz": 0.021}, "B2": {"Vzz_1e21_V_per_m2": 0.46, "asymmetry": 0.0, "isotope": "11B", "quadrupole_coupling_size_MHz": 0.451, "highest_NQR_line_MHz": 0.226}}}, "structure": {"cell": {"a": 3.084, "c": 13.627}, "sites": [["Hf", "2e", 0, 0, 0.2473], ["Ta", "1a", 0, 0, 0], ["Al", "1b", 0, 0, 0.5], ["B", "4h", "1/3", "2/3", 0.1216], ["B", "4h", "1/3", "2/3", 0.382]], "relaxed_in": "r²SCAN", "starting_structure": "a calculated one, made by putting other elements into a structure from the Materials Project or the Crystallography Open Database and relaxing it with the learned potential PET-OMat"}, "ground_state": {"method": "r²SCAN", "program": "dft", "energy_above_hull_meV_per_atom": 58, "magnetic_order": "none"}, "notes_on_the_results": {"notes": ["By Löwdin's projections, Al's p orbital along the axis of Vzz holds 0.42 electrons, and the two across it 0.50 each on average. These counts move charge from anions to cations, so they compare only between sites with like neighbours, and to about 0.03 electron. In our tests an imbalance of under 0.2 electron followed the gradient poorly.", "At Hf, Ta, B1 and B2, a coarser mesh of k-points may change the gradient by up to a quarter, or by 0.04 × 10²¹ V/m² where it is small."]}, "run_times": {"this_property": ["r²SCAN single point with electric field gradients (12 atoms, 2,205 k-points): 7 s on 16 vCPUs (AMD EPYC).", "r²SCAN single point with electric field gradients (12 atoms, 1,024 k-points): 14 s on 4 vCPUs (AMD EPYC).", "r²SCAN single point (12 atoms, 1,024 k-points): 18 s on 4 vCPUs (AMD EPYC).", "Together these used 4.0 vCPU-minutes."]}}